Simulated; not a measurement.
{"formula": "Li2CdGeS4", "space_group": "Pmn2_1", "property": "relaxed structure and ground state", "method": {"name": "PBE", "program": "dft", "in_general": "The crystal is relaxed with density functional theory in a plane-wave PAW code, using PBE, a GGA functional, with spin. DFT starts from a learned potential's guess (PET-MAD or PET-OMat) where that lies near the starting structure, and from the starting structure too where the guess goes far. A few collinear magnetic orders are tried wherever a moment survives, and the relaxation keeps the starting symmetry unless such an order lowers it. All this is at 0 K, for perfectly ordered crystals, without zero-point energy, spin–orbit coupling, a Hubbard U or long-range dispersion forces."}, "values": {"volume_Å3_per_atom": 21.83, "density_g_per_cm3": 3.11, "formation_energy_eV_per_atom": -0.871, "band_gap_eV": 2.25, "least_direct_gap_eV": 2.25, "magnetic_order": "none"}, "structure": {"cell": {"a": 7.838, "b": 6.904, "c": 6.456}, "sites": [["Li", "4b", 0.2463, 0.1717, 0], ["Cd", "2a", 0, 0.3512, 0.4981], ["Ge", "2a", 0, 0.6738, 1.0005], ["S", "2a", 0, 0.3639, 0.897], ["S", "2a", 0, 0.6925, 0.3479], ["S", "4b", 0.2295, 0.8331, 0.8792]], "relaxed_in": "PBE", "starting_structure": "a measured one from the Crystallography Open Database", "before_relaxation": {"space_group": "Pmn2_1", "cell": {"a": 7.737, "b": 6.85, "c": 6.369}, "sites": [["Li", "4b", 0.2454, 0.1689, 0], ["Cd", "2a", 0, 0.3525, 0.4947], ["Ge", "2a", 0, 0.6739, 0.9981], ["S", "2a", 0, 0.3659, 0.8947], ["S", "2a", 0, 0.6928, 0.3441], ["S", "4b", 0.2293, 0.8313, 0.8768]]}}, "measured": ["Measured at an unlisted temperature: a = 7.737 Å, b = 6.850 Å and c = 6.369 Å (Lekse et al., Inorganic Chemistry, 2009; COD 4302973). The relaxed volume is 3.5% larger. In the measured cell, the relaxed fractional coordinates put every atom within 0.03 Å of its measured place."], "notes_on_the_results": {"notes": ["Relaxed Li₂CdGeS₄: space group Pmn2_1, 16 atoms in the primitive cell, 21.83 Å³ per atom, 3.11 g/cm³", "Neighbours: Li has 4 S at 2.41 to 2.47 Å [LiS₄ tetrahedron, angles 107 to 113°]. Cd has 4 S (1 at 2.55, 1 at 2.58 and 2 at 2.59 Å) [CdS₄ tetrahedron]. Ge has 4 S (1 at 2.24 and 3 at 2.25 Å) [GeS₄ tetrahedron]. S1 has 1 Ge at 2.24 Å, 2 Li at 2.44 Å and 1 Cd at 2.58 Å. S2 has 1 Ge at 2.25 Å, 2 Li at 2.41 Å and 1 Cd at 2.55 Å. S3 has 1 Ge at 2.25 Å, 2 Li at 2.46 and 2.47 Å and 1 Cd at 2.59 Å. The shortest Li–Cd distance is 3.85 Å, Li–Li 3.86 Å, Cd–Ge 3.91 Å and Li–Ge 3.94 Å.", "Formation energy: −0.871 eV per atom, from bcc Li (space group Im-3m), hcp Cd (space group P6_3/mmc), Ge (space group Fd-3m) and orthorhombic S₈ (space group Fddd).", "Magnetism: no moments survive from a start with parallel spins.", "Band gap (PBE): 2.25 eV, direct, at Γ."]}, "run_times": {"this_calculation": ["PBE single point, 2 runs (16 atoms): 31 s (36 k-points, spin-polarised) and 39 s (120 k-points) on 4 vCPUs (Intel Xeon).", "PBE relaxation (16 atoms, 36 k-points, 6 steps): 36 s on 4 vCPUs (Intel Xeon).", "PBE single point with band energies, 2 runs (16 atoms, 36 k-points): 16 s (bands at 4 k-points) and 39 s (bands at 55 k-points) on 4 vCPUs (Intel Xeon).", "Together these used 11 vCPU-minutes."]}}